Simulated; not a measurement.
{"formula": "Nb3Co8Pt", "space_group": "P3m1", "property": "plasma frequency and Fermi velocity", "method": {"name": "r²SCAN", "program": "The DFT code and BoltzTraP2 26.3.1", "known_error": "In our tests on 28 metals, its plasma frequencies missed the measured ones by 13% in the median and were mostly too high, most of all in the magnets Fe and FeSn, at 1.7 and 2.6 times the measured."}, "notes": ["BoltzTraP2 interpolated the bands from 419 irreducible k-points. The sums over the Fermi surface are at 300 K, without spin–orbit coupling. The plasma frequency is Drude's, unscreened. All electrons are taken to have one mean free path λ, which isn't calculated. Correlations that make electrons heavier are left out.", "These are the figures of the magnetic order that is given, and can change much with that order.", "The remaining notes are on the crystal's structure and ground state.", "r²SCAN puts the magnetic metals Cr, Fe and Co too low in energy beside many of their compounds, so one that has been made can seem unstable, most of all where that element is among its competing phases.", "r²SCAN can give a metal moments that are too large, or that the real one lacks, and can choose the wrong order."], "values": {"plasma_frequency_eV": 2.21, "rms_fermi_velocity_1e5_m_per_s": 1.58, "resistivity_times_mean_free_path_1e-16_ohm_m2": 17.8, "lowest_plasma_frequency_eV": 1.74, "highest_plasma_frequency_eV": 2.41, "resistivity_times_mean_free_path_along_best_axis_1e-16_ohm_m2": 15.4, "resistivity_times_mean_free_path_along_worst_axis_1e-16_ohm_m2": 26.1, "spin_polarisation_of_current_percent": 36}, "structure": {"cell": {"a": 4.761, "c": 7.8}, "sites": [["Nb", "1a", 0, 0, 0], ["Nb", "1a", 0, 0, 0.3789], ["Nb", "1b", "1/3", "2/3", 0.5167], ["Co", "1c", "2/3", "1/3", 0.4443], ["Co", "1c", "2/3", "1/3", 0.9447], ["Co", "3d", 0.4964, 0.5036, 0.1937], ["Co", "3d", 0.8357, 0.1643, 0.6951], ["Pt", "1b", "1/3", "2/3", 0.8839]], "relaxed_in": "r²SCAN", "starting_structure": "a calculated one from the Alexandria database"}, "ground_state": {"method": "r²SCAN", "program": "dft", "energy_above_hull_meV_per_atom": 8, "magnetic_order": "ferromagnetic"}, "notes_on_the_results": {"notes": ["The plasma frequency is 2.41 eV in the ab plane and 1.74 along c, with a root mean square of 2.21.", "The resistivity times λ is 15.4 × 10⁻¹⁶ Ω m² in the ab plane and 26.1 along c, with a harmonic mean of 17.8.", "The mean plasma frequency is 1.82 eV for the majority spin and 1.25 eV for the minority spin, which add in squares. In these sums the two spins have 0.38 and 0.58 states per eV and atom, with root-mean-square velocities of 2.07 and 1.15 × 10⁵ m/s. With one relaxation time, the current's spin polarisation is 36%, in favour of the majority spin."]}, "run_times": {"this_property": ["r²SCAN single point with band energies, 6 runs (12 atoms, 864 k-points, spin-polarised): from 37 s (bands at 69 k-points) to 2.1 min (bands at 209 k-points) on 16 vCPUs, summing to 7.5 min.", "BoltzTraP2, band interpolation and Boltzmann transport, 3 runs (12 atoms): from 5 s (19 bands, 69 irreducible k-points) to 7 s (20 bands, 419 irreducible k-points) on 4 vCPUs (AMD EPYC), summing to 17 s.", "Together these used 2.0 vCPU-hours."]}}